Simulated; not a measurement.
{"series": "Knocking the modifier's own atom off bare Al(110), along the normal (16 in the cell, or 17.8 per nm²)", "what_changes": "the modifier, and with it the site", "about": "These values are gathered from the members' own records, and the series may have further members that aren't given here. A pair of members is compared in the methods that have both. The methods disagree on it if two put it in opposite orders, each by more than any stated margin, and it's otherwise too close to tell if one is within that margin. Signs are counted likewise. A percentage is null where the mean size is within the margin. Agreement between methods doesn't show that they're right.", "quantities": [{"quantity": "the least kick that takes it off, in eV", "methods_and_checks": ["Molecular dynamics in r²SCAN in VASP, on few k-points, with each threshold found to within 3%. Where surfaces are compared, each has one site, chosen for its few bonds to the host, and beside a foreign atom if any is. It needn't be the easiest site. A group's atoms all get the same velocity, and the threshold for a recoil of just one of them could be quite different. A sample was searched again in other functionals. Three thresholds in r²SCAN were checked against electron-beam damage. A threshold's largest part is the energy to free an atom, which was checked by 24 elements' cohesive energies, without zero-point or spin–orbit terms. In r²SCAN those are a mean of 0.36 eV (6%) off, and the differences between elements 0.51 eV (25%), of which 94% have the right sign. The three thresholds meet the marks that were set beforehand, but those differences miss theirs, of 20%, so a comparison between elemental solids is rough."], "members": [{"member": "added Br: Br from atom 78, with 1 bond to Al", "note": "A kick of 4.486 eV lifted a chain or cluster that spans the cell. Every cell is kicked alike, so a lone recoil wouldn't do that, and this cell is too small to give its threshold."}, {"member": "added Cl: Cl from atom 60, with 1 bond to Al", "note": "The search was stopped unfinished, for want of computing time. A kick of 5.508 eV took the Cl off, as Cl₃Al. The threshold may be much lower."}, {"member": "added F: F from atom 78, with 2 bonds to Al", "note": "Its own record lists doubts.", "r²SCAN": 9.8}, {"member": "added O: O from atom 57, with 2 bonds to Al", "r²SCAN": 10.5}]}, {"quantity": "the frozen removal energy, in eV", "methods_and_checks": ["In VASP, on few k-points. The energy to take the kicked atoms far away with every atom frozen, theirs and the slab's, as single points on the r²SCAN structure. The slab and the free atoms are each neutral, and each the lowest that a few starting spins led to. The other methods start from r²SCAN's electronic states, and only rVV10 has long-range dispersion. Nothing relaxes, so it's more than a desorption energy. It can't be measured."], "members": [{"member": "added Br: Br from atom 78, with 1 bond to Al", "r²SCAN": 3.88, "r²SCAN+rVV10": 4.04, "PBEsol": 3.97, "RPBE": 3.28}, {"member": "added Cl: Cl from atom 60, with 1 bond to Al", "r²SCAN": 4.94, "r²SCAN+rVV10": 5.07, "PBEsol": 5.05, "RPBE": 4.56}, {"member": "added F: F from atom 78, with 2 bonds to Al", "note": "Its own record lists doubts.", "r²SCAN": 7.97, "r²SCAN+rVV10": 8.02, "PBEsol": 8.08, "RPBE": 7.38}, {"member": "added O: O from atom 57, with 2 bonds to Al", "r²SCAN": 9.03, "r²SCAN+rVV10": 9.07, "PBEsol": 9.19, "RPBE": 8.43}], "agreement": {"margin": 0.1, "all methods": {"on_each_member's_sign": {"agree": 4, "disagree": 0}, "on_each_pair's_order": {"agree": 6, "disagree": 0}}, "r²SCAN+rVV10 against r²SCAN": {"on_each_member's_sign": {"agree": 4, "disagree": 0}, "on_each_pair's_order": {"agree": 6, "disagree": 0}, "mean_difference": 0.095, "mean_absolute_difference_as_percent_of_the_mean_size": 1.5, "mean_absolute_difference_in_changes_between_members_as_percent_of_their_mean_size": 2.4}, "PBEsol against r²SCAN": {"on_each_member's_sign": {"agree": 4, "disagree": 0}, "on_each_pair's_order": {"agree": 6, "disagree": 0}, "mean_difference": 0.118, "mean_absolute_difference_as_percent_of_the_mean_size": 1.8, "mean_absolute_difference_in_changes_between_members_as_percent_of_their_mean_size": 1.1}, "RPBE against r²SCAN": {"on_each_member's_sign": {"agree": 4, "disagree": 0}, "on_each_pair's_order": {"agree": 6, "disagree": 0}, "mean_difference": -0.543, "mean_absolute_difference_as_percent_of_the_mean_size": 8.4, "mean_absolute_difference_in_changes_between_members_as_percent_of_their_mean_size": 3.6}}}]}